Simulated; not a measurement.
{"formula": "K2Pt", "space_group": "Fm-3m", "property": "band gap", "method": {"name": "HSE06, without phonons or spin–orbit coupling, but for the values that name the coupling", "program": "dft", "known_error": "In our tests on nine compounds of Pd, Pt or Ir without moments, none an oxide, fluoride or chloride, HSE06 missed the measured gap by 0.3 eV on average, either way."}, "notes": ["The change that spin–orbit coupling makes to the gap is from HSE06 made self-consistent with it."], "structure": {"cell": {"a": 7.547}, "sites": [["K", "8c", 0.25, 0.25, 0.25], ["Pt", "4a", 0, 0, 0]], "relaxed_in": "r²SCAN", "starting_structure": "a calculated one from the Materials Project"}, "values": {"band_gap_eV": 2.24, "gap_type": "indirect", "valence_top_at": "W", "conduction_bottom_at": "L", "least_direct_gap_eV": 2.32, "least_direct_gap_at": "L", "band_gap_with_spin_orbit_eV": 1.8, "least_direct_gap_with_spin_orbit_eV": 1.87}, "ground_state": {"method": "r²SCAN", "program": "dft", "energy_above_hull_meV_per_atom": 139, "band_gap_eV": 1.57, "band_gap_with_spin_orbit_eV": 1.13, "magnetic_order": "none"}, "notes_on_the_results": {"notes": ["The remaining notes are on the crystal's structure and ground state.", "An estimate puts this formula's other structure higher. It rests on a stored DFT result in the DFT code's r²SCAN+rVV10, shifted by a fit to the scale of the DFT code's r²SCAN. Only the shift depends on a structure that a learned potential relaxed."]}, "run_times": {"this_property": ["HSE06 single point with band energies, 2 runs (3 atoms, bands at 3 k-points): 7 s (3×3×3 k-mesh) and 10 s (5×5×5 k-mesh) on 16 vCPUs (AMD EPYC).", "HSE06+SOC single point with band energies (3 atoms, 3×3×3 k-mesh, bands at 3 k-points): 20 s on 16 vCPUs (AMD EPYC).", "Together these used 9.9 vCPU-minutes."]}}